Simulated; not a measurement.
{"formula": "Au2SnS3", "space_group": "Cmc2_1", "property": "Seebeck coefficient against doping and temperature", "of": {"carriers": "electrons"}, "method": {"name": "Boltzmann equation at a constant relaxation time, on HSE06's bands with spin–orbit coupling, as our own script fitted them to its levels and r²SCAN's", "program": "The DFT code and BoltzTraP2 26.3.1", "known_error": "In our only tests with gaps over 1 eV in r²SCAN, on three oxides and TiCoSb, whose gaps reach 2.2 eV, it fell short of all 14 measured coefficients, typically by a third."}, "notes": ["BoltzTraP2 interpolated the bands from 203 k-points that symmetry leaves distinct, and misses further points near the edges by about 1 meV.", "Each mass is that of one parabolic band with as many electrons and the same conductivity or Seebeck coefficient.", "The values without an axis are for grains of all orientations side by side.", "While one sign of carrier conducts, the coefficient depends on how the relaxation time changes with energy, and not on its length. The second set of values has scattering in proportion to the density of states, which in doped crystals missed measurements by more, nearly always falling short, and sometimes had the wrong sign.", "The highest power factor is sought among the dopings of 10¹⁷ to 10²¹ per cm³ that give the coefficient the carriers' own sign, and leave the Fermi level within 0.5 eV of the gap.", "Doping only moves the Fermi level in the static crystal's bands, which is crude at 10²¹ per cm³. Phonon drag and polarons are left out, and whether the crystal can be so doped or so heated isn't calculated.", "The remaining notes are on the crystal's structure and ground state.", "The gap in r²SCAN+rVV10 is typically 20 to 30% too narrow, by our tests."], "caution": "Some of these results are doubtful; see the notes after them.", "values": {"net_doping_per_cm3": [1e+18, 1e+19, 1e+20, 1e+21], "seebeck_coefficient_microvolt_per_K": {"300 K": [-516, -321, -147, -43], "600 K": [-622, -424, -235, -78], "900 K": [-677, -479, -284, -106]}, "seebeck_coefficient_with_scattering_by_density_of_states_microvolt_per_K": {"300 K": [-441, -249, -82, -5], "600 K": [-543, -346, -158, -25], "900 K": [-604, -406, -213, -52]}, "seebeck_coefficient_by_axis_microvolt_per_K": {"a": {"300 K": [-522, -327, -154, -39], "600 K": [-627, -429, -238, -72], "900 K": [-676, -478, -282, -98]}, "b": {"300 K": [-518, -322, -147, -38], "600 K": [-619, -421, -231, -70], "900 K": [-672, -474, -279, -101]}, "c": {"300 K": [-509, -314, -142, -55], "600 K": [-622, -425, -238, -93], "900 K": [-685, -487, -293, -120]}}, "conductivity_over_relaxation_time_1e18_per_ohm_m_s": {"300 K": [0.058, 0.57, 5.3, 33], "600 K": [0.045, 0.45, 4.2, 29], "900 K": [0.035, 0.35, 3.3, 25]}, "conductivity_over_relaxation_time_by_axis_1e18_per_ohm_m_s": {"a": {"300 K": [0.04, 0.4, 3.8, 26], "600 K": [0.033, 0.33, 3.1, 22], "900 K": [0.026, 0.26, 2.5, 18]}, "b": {"300 K": [0.08, 0.8, 7.4, 45], "600 K": [0.062, 0.62, 5.8, 38], "900 K": [0.047, 0.47, 4.5, 32]}, "c": {"300 K": [0.053, 0.52, 4.6, 29], "600 K": [0.04, 0.4, 3.7, 27], "900 K": [0.032, 0.31, 3.0, 24]}}, "undoped_seebeck_coefficient_microvolt_per_K": {"900 K": -169}, "undoped_seebeck_coefficient_with_scattering_by_density_of_states_microvolt_per_K": {"900 K": 270}, "undoped_seebeck_coefficient_by_axis_microvolt_per_K": {"a": {"900 K": -108}, "b": {"900 K": -670}, "c": {"900 K": 203}}, "undoped_conductivity_over_relaxation_time_1e18_per_ohm_m_s": {"900 K": 4.5e-05}, "undoped_conductivity_over_relaxation_time_by_axis_1e18_per_ohm_m_s": {"a": {"900 K": 3.5e-05}, "b": {"900 K": 4.5e-05}, "c": {"900 K": 5.5e-05}}, "undoped_carriers_of_each_sign_per_cm3": {"900 K": 720000000000000.0}, "fermi_level_above_the_conduction_band_bottom_eV": {"300 K": [-0.08, -0.02, 0.06, 0.21], "600 K": [-0.24, -0.12, 0.01, 0.2], "900 K": [-0.43, -0.25, -0.06, 0.17]}, "conductivity_mass_in_electron_masses": {"300 K": [0.49, 0.49, 0.54, 0.85], "600 K": [0.63, 0.63, 0.67, 0.98], "900 K": [0.81, 0.81, 0.84, 1.1]}, "seebeck_mass_in_electron_masses": {"300 K": [1.2, 1.2, 1.3, 1.5], "600 K": [1.4, 1.4, 1.4, 1.3], "900 K": [1.4, 1.4, 1.4, 1.3]}, "highest_power_factor_over_relaxation_time_1e10_W_per_m_K2_s": {"300 K": 12, "600 K": 27, "900 K": 36}, "doping_at_that_power_factor_per_cm3": {"300 K": 2e+20, "600 K": 3e+20, "900 K": 4e+20}, "seebeck_coefficient_at_that_power_factor_microvolt_per_K": {"300 K": -117, "600 K": -159, "900 K": -177}, "gap_of_these_bands_eV": 1.92}, "structure": {"cell": {"a": 11.494, "b": 8.135, "c": 6.391}, "sites": [["Au", "8b", 0.1495, 0.0057, 0], ["Sn", "4a", 0, 0.3532, 0.3381], ["S", "4a", 0, 0.3658, 0.7202], ["S", "8b", 0.1757, 0.2013, 0.2564]], "relaxed_in": "r²SCAN+rVV10", "starting_structure": "a calculated one from the Alexandria database"}, "ground_state": {"method": "r²SCAN+rVV10", "program": "dft", "energy_above_hull_meV_per_atom": 94, "magnetic_order": "none"}, "notes_on_the_results": {"notes": ["The bands are r²SCAN's, corrected by a fit to HSE06's own levels at 38 k-points. Near the edges the fit misses a point that is left out of it by about 3 meV, on average.", "The bands have a gap of 1.92 eV, against a gap of 1.34 eV in r²SCAN with spin–orbit coupling.", "Within 0.3 eV of their bottom, the conduction bands have minima at a point near k = (0.02, 0.15, 0) (2 valleys), at a point near k = (0, 0.7, 0) (2 valleys, 0.01 eV higher) and at Γ (one valley, 0.25 eV higher). Here k is in the reciprocal axes of the conventional cell. Valleys with a barrier of under 15 meV between them count as one.", "The undoped values hang on the gap, and the coefficient above all on the assumption that electrons and holes have the same relaxation time. At 900 K the two sets disagree even in its sign, so the bands alone don't settle it. At 900 K they hold only for a perfect crystal, since a real one's defects can outnumber so few carriers. At 900 K the coefficient can be tens of μV/K off, since the sums count no state over 18 kT from the Fermi level. At 300 and 600 K the gap is too wide for the sums to give them.", "The remaining notes are on the crystal's structure and ground state.", "The crystal's relaxation moved far from the starting structure.", "Learned potentials relaxed some other structures of this formula and put them higher, and DFT didn't calculate them, so one may still be lower."]}, "run_times": {"this_property": ["r²SCAN single point, 2 runs (12 atoms): 11 s (36 k-points) and 27 s (144 k-points) on 4 vCPUs (AMD EPYC).", "r²SCAN single point with band energies, 5 runs (12 atoms, 36 k-points): from 13 s (bands at 7 k-points) to 29 s (bands at 56 k-points) on 4 vCPUs (AMD EPYC), summing to 88 s.", "r²SCAN+SOC single point with band energies, 6 runs (12 atoms, 36 k-points): from 7 s (bands at 2 k-points) to 98 s (bands at 109 k-points) on 16 vCPUs, summing to 3.2 min.", "Gaussian-process model of a hybrid's correction to the bands, 3 runs: 1 to 2 s each on 4 vCPUs (AMD EPYC), summing to 4 s.", "HSE06+SOC single point with band energies, 4 runs (12 atoms, 3×3×3 k-mesh, light settings): from 1.9 min (bands at 9 k-points) to 3.9 min (bands at 6 k-points) on 32 vCPUs (Intel Xeon), summing to 10 min.", "BoltzTraP2, band interpolation and Boltzmann transport (12 atoms, 12 bands, 203 irreducible k-points): 6 s on 4 vCPUs (AMD EPYC).", "BoltzTraP2, band interpolation and search for valleys (12 atoms, 12 bands, 203 irreducible k-points): 3 s on 4 vCPUs (AMD EPYC).", "Together these used 6.5 vCPU-hours."]}}